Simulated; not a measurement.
{"formula": "ZnSbO2Br", "space_group": "P2_1/m", "property": "Mössbauer parameters", "of": {"nucleus": "121Sb"}, "method": {"name": "r²SCAN+rVV10", "program": "dft", "known_error": "In our tests its isomer shifts missed 16 measured ones by 0.5 mm/s on average, and its quadrupole couplings missed 83 measured ones of various elements, three of them Sb's, by 10% in the median."}, "notes": ["The parameters are for atoms at rest. Velocities are for the γ ray of 37.13 keV. The coupling is eQVzz, for the ground level's tabulated quadrupole moment Q of −543 mb (Stone, IAEA, INDC(NDS)-0833, 2021).", "The isomer shift is against InSb, from the density at the nucleus by a straight line that is fitted to the measured shifts of 16 sites. In our tests that line put InSb itself at +0.47 mm/s, and not at zero. How well it ranks similar crystals hasn't been tested.", "Spin–orbit coupling is left out, which can move the gradients at and beside Sb. In our tests it moved some heavy elements' by next to nothing, and Bi's in Bi₂Se₃ by over half.", "The remaining notes are on the crystal's structure and ground state.", "The gap in r²SCAN+rVV10 is typically 20 to 30% too narrow, by our tests."], "structure": {"cell": {"a": 6.643, "b": 4.024, "c": 6.978, "beta": 91.06}, "sites": [["Zn", "2e", 0.1046, 0.25, 0.1276], ["Sb", "2e", 0.1757, 0.25, 0.62], ["O", "2e", 0.006, 0.25, 0.8559], ["O", "2e", 0.9532, 0.25, 0.399], ["Br", "2e", 0.4482, 0.25, 0.2175]], "relaxed_in": "r²SCAN+rVV10", "starting_structure": "a calculated one from the Alexandria database"}, "values": {"sites": {"Sb": {"isomer_shift_mm_per_s": -5.77, "quadrupole_coupling_mm_per_s": 13.17, "Vzz_1e21_V_per_m2": -30.0, "asymmetry": 0.32, "Vzz_axis": "at 38° to its shortest bond (to O)"}}}, "ground_state": {"method": "r²SCAN+rVV10", "program": "dft", "energy_above_hull_meV_per_atom": 32, "magnetic_order": "none"}, "notes_on_the_results": {"notes": ["By Löwdin's projections, Sb's valence shell holds 1.78 s and 1.87 p electrons, of which the p orbital along the axis of Vzz holds 0.78 electrons, and the two across it 0.54 each on average. These counts move charge from anions to cations, so they compare only between sites with like neighbours, and to about 0.03 electron. In our tests such counts followed large changes of a gradient, but not always those of about 10%. In a few test crystals an s electron was worth about −19 mm/s of shift, and a p electron +1."]}, "run_times": {"this_property": ["r²SCAN+rVV10 single point with electric field gradients (10 atoms, 216 k-points): 11 s on 16 vCPUs (Intel Xeon).", "r²SCAN+rVV10 single point (10 atoms, 216 k-points): 13 s on 16 vCPUs (Intel Xeon).", "Together these used 6.4 vCPU-minutes."]}}